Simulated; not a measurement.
{"formula": "Fr2Fe3S4", "space_group": "Ibam", "property": "magnetic ground state among collinear orders", "method": {"name": "r²SCAN+rVV10", "program": "dft", "known_error": "On insulators without a U in our tests, it told rightly whether a magnet has a net moment or is an antiferromagnet in 124 of 135, missed measured ordered moments by 0.4 μB on average, and gave an order to 9 of 22 that really have none."}, "notes": ["The moments are spins alone, and a site's is that within a sphere whose radius is about 0.4 of its atom's shortest bond.", "A label such as Fe1 counts that element's sites, in the structure's order.", "The values with spin–orbit coupling rest on a further run, with no atom moved and the spins started along c. All the others leave it out.", "Nearly all the compounds of Fr from which the hull is built are copies of like elements' compounds, so a missing competing phase is likelier than usual.", "r²SCAN's large moments can open a gap in a chalcogenide or pnictide of Fe, Co or Ni that is really a metal, as FeSe is, though a real gap may also be over twice as wide.", "r²SCAN puts the magnetic metals Cr, Fe and Co too low in energy beside many of their compounds, so this crystal's energy above the hull may be too high."], "caution": "Some of these results are doubtful; see the notes after them.", "values": {"magnetic_order": "antiferromagnetic", "kind_of_order_is_decided_in_this_method": false, "net_moment_μB_per_formula_unit": 0.0, "site_moments_μB": {"Fe1": [3.04, -3.04], "Fe2": [3.19, -3.19], "S": [0.08, -0.08]}, "with_spin_orbit": {"sizes_of_spin_moments_μB": {"Fe": {"from": 3.03, "to": 3.19}}}, "without_it_on_the_same_k_points": {"sizes_of_spin_moments_μB": {"Fe": {"from": 3.04, "to": 3.19}}}, "list_of_orders": [{"order": "the ground state's order (spins opposed in none of the Fe2–Fe2 pairs at 2.86 Å, all of the Fe1–Fe2 pairs at 2.86 Å and all of the Fe1–Fe1 pairs at 7.21 Å)", "energy_meV_per_magnetic_atom": -114}, {"order": "spins opposed in none of the Fe2–Fe2 pairs at 2.86 Å, all of the Fe1–Fe2 pairs at 2.86 Å and none of the Fe1–Fe1 pairs at 7.21 Å", "energy_meV_per_magnetic_atom": -114}, {"order": "spins opposed in none of the Fe2–Fe2 pairs at 2.86 Å, half of the Fe1–Fe2 pairs at 2.86 Å and all of the Fe1–Fe1 pairs at 7.21 Å", "energy_meV_per_magnetic_atom": -90}, {"order": "spins opposed in all of the Fe2–Fe2 pairs at 2.86 Å, none of the Fe1–Fe2 pairs at 2.86 Å and all of the Fe1–Fe1 pairs at 7.21 Å", "energy_meV_per_magnetic_atom": -60}, {"order": "parallel spins", "energy_meV_per_magnetic_atom": 0}]}, "structure": {"cell": {"a": 5.601, "b": 11.302, "c": 14.124}, "sites": [["Fr", "8j", 0.2403, 0.378, 0], ["Fe", "4a", 0, 0, 0.25], ["Fe", "8g", 0, 0.2578, 0.25], ["S", "16k", 0.2336, 0.1297, 0.1617]], "relaxed_in": "r²SCAN+rVV10", "starting_structure": "a guess, made by putting other elements into another crystal's structure, with its cell estimated from like compounds, by learned potentials and a fit to DFT's volumes"}, "ground_state": {"method": "r²SCAN+rVV10", "program": "dft", "energy_above_hull_meV_per_atom": 18}, "notes_on_the_results": {"notes": ["By their coarse meshes of k-points, the list's energies can be several meV off.", "The magnetic order is undecided, since the lowest states are too close to rank with confidence. One of them has a net moment of 4.0 μB per formula unit, and the values are for another. Spins are parallel out to 2.81 Å, and opposed in all of the Fe1–Fe2 pairs at 2.91 Å and in all at 3.92 Å.", "This is the lowest state found from 25 collinear starts. The list's distances and energies, per Fe, are from rougher runs with fewer k-points, on the structure relaxed from parallel spins. With the two compared states relaxed and with the full k-points, this state lies 143 meV per Fe below parallel spins. The list leaves out further states, from −89 up. In the list, the states at −60 and 0 are metals."]}}